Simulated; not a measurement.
{"formula": "K6CdF12", "space_group": "R-3", "property": "relaxed structure and formation energy", "method": {"name": "r²SCAN", "program": "dft", "known_error": "On oxides and halides in our tests, it missed measured formation enthalpies by 0.07 eV per atom and volumes by 1% on average. Its competing phases and elements may have used any of our builds. Put on one zero, their energies agreed within 0.13 meV per atom in nine of ten, but about one magnetic run in fifty ended in another state."}, "notes": ["A learned potential took the relaxation's first steps, and DFT finished it. No distortion of lower symmetry was looked for, except any that an order of spins or orbitals brings, so the crystal may be unstable against one.", "The hull is built from a list of measured and predicted phases of these elements, in the same method. Most of those were relaxed by a learned potential and then loosely by DFT, which in a few left the potential's cell as it was.", "The states at the Fermi level are averaged over about 0.1 eV.", "A label such as F1 counts that element's sites, in the structure's order.", "The formation energy is relative to bcc K, hcp Cd and F₂ molecules.", "Our list of phases has no other structure of this formula, so none was compared.", "r²SCAN can give a metal moments that are too large, or that the real one lacks, and can choose the wrong order."], "caution": "Some of these results are doubtful; see the notes after them.", "values": {"formation_energy_eV_per_atom": -2.268, "energy_above_hull_meV_per_atom": 46, "cohesive_energy_eV_per_atom": 3.15, "band_gap_eV": 0.0, "states_at_fermi_level_per_eV_per_atom": 0.52, "unenhanced_sommerfeld_coefficient_mJ_per_K2_per_mol_of_atoms": 1.23, "density_g_per_cm3": 2.61, "volume_Å3_per_atom": 19.23, "magnetic_order": "ferromagnetic", "kind_of_order_is_decided_in_this_method": false, "net_moment_μB_per_formula_unit": 4.0, "dimensions_of_bonding": 3, "is_polar": false, "nearest_neighbours_Å": {"F–F": 1.98, "Cd–F": 2.15, "K–F": 2.6}, "neighbours": {"K": "7 F at 2.60 to 2.75 Å", "Cd": "6 F at 2.15 Å [CdF₆ octahedron, angles 85 to 95°]", "F1": "1 Cd at 2.15 Å and 3 K (2 at 2.60 and 1 at 2.69 Å)", "F2": "1 F at 1.98 Å and 4 K (1 at 2.64, 2 at 2.70 and 1 at 2.75 Å)"}, "shortest_distances_of_other_pairs_Å": {"K–Cd": 3.79, "K–K": 3.8}, "lowest_mixture_of_other_formulas": [{"formula": "KF2", "space_group": "I4/mmm", "share_of_atoms": 0.632, "formation_energy_eV_per_atom": -2.048, "structure_is_from": "our own calculations"}, {"formula": "KCdF3", "space_group": "Pnma", "share_of_atoms": 0.263, "formation_energy_eV_per_atom": -2.707, "structure_is_from": "the Materials Project"}, {"formula": "KF", "space_group": "Fm-3m", "share_of_atoms": 0.105, "formation_energy_eV_per_atom": -2.929, "structure_is_from": "the Materials Project"}], "energy_above_that_mixture_meV_per_atom": 46}, "structure": {"cell": {"a": 11.088, "c": 10.296}, "sites": [["K", "18f", 0.0578, 0.4815, 0.3211], ["Cd", "3a", 0, 0, 0], ["F", "18f", 0.0406, 0.1818, 0.8911], ["F", "18f", 0.0695, 0.4925, 0.0542]], "relaxed_in": "r²SCAN", "before_relaxation": {"source": "a guess, made by putting other elements into a known structure and scaling its cell", "space_group": "R-3", "cell": {"a": 11.284, "c": 10.572}, "sites": [["K", "18f", 0.0651, 0.4789, 0.3179], ["Cd", "3a", 0, 0, 0], ["F", "18f", 0.0462, 0.1834, 0.8931], ["F", "18f", 0.0755, 0.4892, 0.0576]]}}, "notes_on_the_results": {"notes": ["The magnetic order is undecided, since the lowest states are too close to rank with confidence.", "Its Fermi level lies less than 0.1 eV above a gap of about 0.5 eV, with 1 electron between them for every 19 atoms, and less than 0.1 eV below a gap of about 0.8 eV, with 1 hole between them for every 19 atoms. The crystal's carriers and moments are those of holes in its anions' p bands. A functional without exact exchange spreads such holes too far, and so can a hybrid on the same symmetric structure. A real crystal would probably trap them, on single anions or in bonds between two, and not be a magnetic metal."]}, "run_times": {"relaxation_and_ground_state": ["The learned potential PET-MAD, first guess at the structure, which DFT may not use (19 atoms): 18 s on 4 vCPUs (AMD EPYC).", "r²SCAN single point, 18 runs (spin-polarised): from 9 s (19 atoms, 54 k-points, light settings) to 79 s (19 atoms, 324 k-points) on 16 vCPUs, summing to 9.3 min.", "r²SCAN single point (19 atoms, 54 k-points, light settings): 27 s on 4 vCPUs (Intel Xeon).", "r²SCAN relaxation (19 atoms, 5×5×5 k-mesh, spin-polarised, 8 steps): 32 s on 16 vCPUs (Intel Xeon).", "r²SCAN single point, 2 runs (19 atoms, 54 k-points, spin-polarised, light settings): 22 to 53 s each on 16 vCPUs (Intel Xeon).", "r²SCAN single point with band energies, 2 runs (19 atoms, 324 k-points, spin-polarised): 45 s (bands at 108 k-points) and 45 s (bands at 28 k-points) on 16 vCPUs (Intel Xeon).", "Together these used 3.4 vCPU-hours."]}}